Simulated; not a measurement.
{"material": "Fm-3m LuS(100) on I4/mcm Zr₂Si(101)", "family": "joints between two conductors", "design": {"substrate": "Zr2Si", "film": "LuS", "fit": 1}, "method": "One abrupt interface between two stoichiometric slabs in vacuum, at 0 K, with the film strained to the substrate. Indices are on the axes of each space group's standard setting. Each crystal was relaxed beforehand in r²SCAN+rVV10 in VASP. The learned potential PET-MAD ranked its faces and endings, and with D3 chose the arrangement, and but for magnetic metals and some other magnets set the film's thinning and inner displacements and each slab's far face, which DFT holds as they are. r²SCAN+rVV10 in our DFT code (PAW, 480 eV, dipole correction) relaxed up to 6 Å on each side of the interface, and the same atoms of each slab alone, for up to three pairs of endings. The values are those of the pair with the highest work of separation less the cost of its two cuts, which is the potential's less what the bare slabs gain in DFT.", "check_against_measurements": {"summary": "The works were compared with published values for 30 pairs. The 6 pairs of solid elements, whose values rest on estimated surface energies, were 0.27 J/m² off (root mean square), but the 24 of a metal on a carbide, nitride or boride, mostly measured as liquid drops and then raised by 28% (the median by which the solid metals' calculated surface energies exceed their liquids' measured surface tensions), were 1.3 J/m² too high on average, and their differences hardly beat predicting none (1.15 against 1.26 J/m²). The work functions of 41 faces, nearly all of elements, were 0.31 eV off, and 0.11 eV too low on average. Works between other compounds, and the distance, are unchecked. About a fifth of the library was added after this comparison: most of its magnets, ordered alloys and semimetals, every crystal of over 24 atoms, and those with Pr, Nd or a noble gas.", "properties": {"work of separation": {"bar": "missed, with an error in a change of 1.18 J/m², against a bar of 0.45 and 1.44 for predicting no change", "least_change_taken_as_resolved": "1.45 J/m²"}, "contact potential": {"bar": "missed, with an error in a change of 0.41 eV, against a bar of 0.30 and 0.82 for predicting no change", "least_change_taken_as_resolved": "0.45 eV"}}}, "known_limit": "Where our DFT code holds a lanthanide's 4f shell in the core, it uses pslibrary's PAW files with an added f projector. That projector was set by agreement with VASP, so a repeat in VASP isn't wholly independent.", "warnings": ["The 4f electrons of Lu are held in the core, as for a trivalent atom, by pslibrary's PAW files with an added f projector that was set by agreement with VASP.", "Nothing tests how far the two crystals would react in time, or whether this interface could be grown. Other faces, endings or oxygen contents can give very different values."], "substrate": {"formula": "Zr2Si", "space_group": "I4/mcm", "lattice_lengths_A": [6.619, 6.619, 5.284], "face": "(101)", "cells_in_the_ending": 1, "outer_planes_before_relaxing": "Zr, Si at 0.4 Å, Zr at 0.8 Å, Zr at 2.1 Å", "on_the_relaxed_bare_face": "each element's outermost atom lies at a depth of 0.0 Å for Zr and 0.2 Å for Si", "bare_work_function_eV": 3.34}, "film": {"formula": "LuS", "space_group": "Fm-3m", "lattice_lengths_A": [5.339, 5.339, 5.339], "face": "(100)", "cells_in_the_ending": 1, "outer_planes_before_relaxing": "LuS, LuS at 2.7 Å", "on_the_relaxed_bare_face": "each element's outermost atom lies at a depth of 0.0 Å for S and 0.4 Å for Lu", "note": "The lattice lengths are the unstrained crystal's, and the bare levels the strained film's.", "bare_work_function_eV": 2.44}, "fit": "8 cells of LuS(100) on 4 of Zr₂Si(101), with [001] along [1-1-1], in 112.1 Å² and 152 atoms; the film is strained by +0.7% and −2.4% in the plane and +0.3% along its normal", "values": {"work_of_separation_J_per_m2": 1.87, "shortest_distance_across_A": 2.59, "contact_potential_eV": -0.9}, "standard_errors": {}, "definitions": {"work_of_separation_J_per_m2": "The energy to part the interface into two relaxed slabs, with the film still strained.", "shortest_distance_across_A": "The shortest distance between an atom of the substrate and one of the film.", "contact_potential_eV": "The film's work function less the substrate's, on the bare faces that join."}, "search": ["the learned potential PET-MAD, with D3's dispersion, relaxed 32 placings, and has a work of separation of 1.97 J/m² for this one", "Zr₂Si ends, before relaxing and in one cell of its face, in Zr, Si at 0.4 Å, Zr at 0.8 Å, Zr at 2.1 Å", "LuS ends, before relaxing and in one cell of its face, in LuS, LuS at 2.7 Å"], "other_endings": [], "bonding": "shortest distance across 2.59 Å (S–Zr, the film's atom first); contacts within 1.17 times their covalent radii and 0.7 Å of both atoms' shortest: S–Zr 5.4 per nm² at 2.59–2.93 Å, Lu–Si 6.2 per nm² at 2.77–3.36 Å, Lu–Zr 13.4 per nm² at 2.99–3.79 Å", "structure": {"cell_A": [[5.375, 0.0, 0.0], [-0.18, 20.862, 0.0], [0.0, 0.0, 38.4]], "symbols": "Zr Si Zr Zr Si Zr Zr Si Zr Zr Si Zr Zr Si Zr Zr Si Zr Zr Si Zr Zr Si Zr Zr Si Zr Zr Si Zr Zr Si Zr Zr Si Zr Zr Si Zr Zr Si Zr Zr Si Zr Zr Si Zr Zr Si Zr Zr Si Zr Zr Si Zr Zr Si Zr Zr Si Zr Zr Si Zr Zr Si Zr Zr Si Zr Lu S Lu S Lu S Lu S Lu S Lu S Lu S Lu S Lu S Lu S Lu S Lu S Lu S Lu S Lu S Lu S Lu S Lu S Lu S Lu S Lu S Lu S Lu S Lu S Lu S Lu S Lu S Lu S Lu S Lu S Lu S Lu S Lu S Lu S Lu S Lu S Lu S Lu S Lu S Lu S", "substrate_atoms": 72, "positions_from_the_learned_potential_A": [[0.4, 3.16, 7.13], [0.42, 0.39, 7.34], [3.12, 1.08, 7.83], [3.17, 3.78, 9.03], [0.48, 4.58, 9.45], [0.58, 1.79, 9.81], [3.15, 1.13, 11.12], [4.55, 3.56, 11.5], [1.86, 4.33, 11.89], [0.58, 1.78, 13.14], [3.27, 2.55, 13.51], [4.72, 4.96, 13.93], [1.93, 4.32, 15.22], [1.98, 1.56, 15.54], [4.7, 2.36, 15.9], [4.92, 4.99, 17.37], [0.59, 0.69, 17.65], [2.53, 2.83, 17.91], [1.69, 8.38, 7.13], [1.72, 5.6, 7.34], [4.42, 6.29, 7.83], [4.47, 9.0, 9.03], [1.78, 9.8, 9.45], [1.88, 7.01, 9.81], [4.45, 6.34, 11.12], [0.47, 8.77, 11.5], [3.16, 9.55, 11.89], [1.91, 6.99, 13.2], [4.61, 7.75, 13.57], [0.58, 10.17, 13.97], [3.15, 9.49, 15.21], [3.39, 6.69, 15.62], [0.69, 7.51, 16.09], [0.56, 10.2, 17.54], [2.25, 5.65, 17.63], [3.51, 8.09, 17.91], [2.99, 13.59, 7.13], [3.02, 10.82, 7.34], [0.34, 11.51, 7.83], [0.39, 14.21, 9.03], [3.07, 15.01, 9.45], [3.18, 12.22, 9.81], [0.38, 11.56, 11.12], [1.77, 13.99, 11.5], [4.46, 14.76, 11.89], [3.13, 12.19, 13.21], [0.46, 12.96, 13.6], [1.79, 15.41, 13.99], [4.34, 14.73, 15.22], [4.52, 11.91, 15.64], [1.77, 12.76, 16.12], [1.56, 15.51, 17.68], [3.24, 10.86, 17.59], [4.37, 13.36, 17.93], [4.29, 18.81, 7.13], [4.32, 16.03, 7.34], [1.64, 16.72, 7.83], [1.69, 19.43, 9.03], [4.37, 20.23, 9.45], [4.48, 17.44, 9.81], [1.67, 16.77, 11.12], [3.07, 19.2, 11.5], [0.38, 19.98, 11.89], [4.41, 17.4, 13.21], [1.71, 18.19, 13.57], [3.14, 20.6, 13.93], [0.32, 20.0, 15.28], [0.33, 17.18, 15.72], [2.99, 17.98, 16.02], [3.12, 20.66, 17.14], [4.25, 16.13, 17.58], [-0.05, 18.73, 18.1], [3.78, 5.05, 30.93], [1.1, 5.05, 31.27], [1.1, 5.05, 28.44], [3.78, 5.05, 28.37], [3.78, 5.05, 25.73], [1.1, 5.05, 25.73], [0.89, 5.06, 23.02], [3.58, 5.06, 23.02], [3.35, 5.12, 20.26], [0.62, 5.02, 20.32], [3.74, 10.27, 30.93], [1.05, 10.27, 31.27], [1.05, 10.27, 28.44], [3.74, 10.27, 28.37], [3.74, 10.27, 25.73], [1.05, 10.27, 25.73], [1.05, 10.26, 23.03], [3.74, 10.28, 23.03], [3.75, 10.34, 20.26], [1.02, 10.24, 20.34], [1.07, 7.66, 30.93], [3.76, 7.66, 31.27], [3.76, 7.66, 28.44], [1.07, 7.66, 28.37], [1.07, 7.66, 25.73], [3.76, 7.66, 25.73], [3.66, 7.67, 23.08], [0.97, 7.66, 22.99], [0.81, 7.6, 19.71], [3.52, 7.73, 20.47], [3.69, 15.48, 30.93], [1.01, 15.48, 31.27], [1.01, 15.48, 28.44], [3.69, 15.48, 28.37], [3.69, 15.48, 25.73], [1.01, 15.48, 25.73], [1.22, 15.46, 23.06], [3.9, 15.49, 23.05], [4.16, 15.57, 20.29], [1.47, 15.41, 20.4], [1.03, 12.87, 30.93], [3.72, 12.87, 31.27], [3.72, 12.87, 28.44], [1.03, 12.87, 28.37], [1.03, 12.87, 25.73], [3.72, 12.87, 25.73], [3.83, 12.88, 23.08], [1.15, 12.86, 23.0], [1.41, 12.84, 19.83], [4.05, 12.94, 20.47], [3.65, 20.7, 30.93], [0.96, 20.7, 31.27], [0.96, 20.7, 28.44], [3.65, 20.7, 28.37], [3.65, 20.7, 25.73], [0.96, 20.7, 25.73], [0.95, 20.69, 23.09], [3.64, 20.7, 23.05], [3.59, 20.74, 20.35], [0.94, 20.56, 20.46], [0.98, 18.09, 30.93], [3.67, 18.09, 31.27], [3.67, 18.09, 28.44], [0.98, 18.09, 28.37], [0.98, 18.09, 25.73], [3.67, 18.09, 25.73], [3.84, 18.09, 23.09], [1.14, 18.07, 23.11], [1.5, 17.99, 20.51], [4.12, 18.15, 20.46], [1.12, 2.44, 30.93], [3.81, 2.44, 31.27], [3.81, 2.44, 28.44], [1.12, 2.44, 28.37], [1.12, 2.44, 25.73], [3.81, 2.44, 25.73], [3.65, 2.45, 23.04], [0.95, 2.44, 23.0], [0.63, 2.35, 20.22], [3.35, 2.48, 20.39]], "relaxed_positions_A": [[0.4, 3.16, 7.13], [0.42, 0.39, 7.34], [3.12, 1.08, 7.83], [3.17, 3.78, 9.03], [0.48, 4.58, 9.45], [0.58, 1.79, 9.81], [3.15, 1.13, 11.12], [4.55, 3.56, 11.5], [1.86, 4.33, 11.89], [0.57, 1.76, 13.15], [3.25, 2.53, 13.53], [4.7, 4.95, 13.93], [1.9, 4.3, 15.23], [1.93, 1.54, 15.56], [4.65, 2.33, 15.91], [4.84, 4.95, 17.31], [0.44, 0.61, 17.72], [2.56, 2.78, 17.95], [1.69, 8.38, 7.13], [1.72, 5.6, 7.34], [4.42, 6.29, 7.83], [4.47, 9.0, 9.03], [1.78, 9.8, 9.45], [1.88, 7.01, 9.81], [4.45, 6.34, 11.12], [0.47, 8.77, 11.5], [3.16, 9.55, 11.89], [1.9, 6.98, 13.19], [4.59, 7.74, 13.58], [0.57, 10.16, 13.97], [3.13, 9.47, 15.23], [3.34, 6.67, 15.63], [0.65, 7.49, 16.1], [0.52, 10.17, 17.51], [2.2, 5.63, 17.64], [3.5, 8.07, 17.93], [2.99, 13.59, 7.13], [3.02, 10.82, 7.34], [0.34, 11.51, 7.83], [0.39, 14.21, 9.03], [3.07, 15.01, 9.45], [3.18, 12.22, 9.81], [0.38, 11.56, 11.12], [1.77, 13.99, 11.5], [4.46, 14.76, 11.89], [3.13, 12.18, 13.21], [0.45, 12.94, 13.59], [1.79, 15.39, 13.99], [4.35, 14.7, 15.2], [4.48, 11.88, 15.65], [1.75, 12.75, 16.13], [1.58, 15.48, 17.66], [3.19, 10.85, 17.62], [4.36, 13.35, 17.93], [4.29, 18.81, 7.13], [4.32, 16.03, 7.34], [1.64, 16.72, 7.83], [1.69, 19.43, 9.03], [4.37, 20.23, 9.45], [4.48, 17.44, 9.81], [1.67, 16.77, 11.12], [3.07, 19.2, 11.5], [0.38, 19.98, 11.89], [4.4, 17.4, 13.21], [1.71, 18.18, 13.57], [3.12, 20.59, 13.94], [0.3, 19.97, 15.28], [0.31, 17.15, 15.71], [2.99, 17.96, 16.01], [3.01, 20.61, 17.18], [4.27, 16.07, 17.56], [-0.16, 18.63, 18.08], [3.84, 5.05, 30.97], [1.16, 5.05, 31.31], [1.15, 5.05, 28.48], [3.84, 5.05, 28.41], [3.84, 5.05, 25.77], [1.16, 5.05, 25.77], [0.95, 5.05, 23.06], [3.64, 5.06, 23.07], [3.42, 5.15, 20.31], [0.71, 5.03, 20.4], [3.8, 10.27, 30.97], [1.11, 10.27, 31.31], [1.11, 10.27, 28.48], [3.8, 10.27, 28.41], [3.8, 10.27, 25.77], [1.11, 10.27, 25.77], [1.1, 10.26, 23.05], [3.78, 10.28, 23.07], [3.83, 10.36, 20.3], [1.1, 10.25, 20.38], [1.13, 7.66, 30.97], [3.82, 7.66, 31.31], [3.82, 7.66, 28.48], [1.13, 7.66, 28.41], [1.13, 7.66, 25.77], [3.82, 7.66, 25.77], [3.72, 7.67, 23.1], [1.02, 7.66, 23.03], [0.83, 7.59, 19.66], [3.55, 7.75, 20.5], [3.75, 15.48, 30.97], [1.07, 15.48, 31.31], [1.06, 15.48, 28.48], [3.75, 15.48, 28.41], [3.75, 15.48, 25.77], [1.07, 15.48, 25.77], [1.26, 15.47, 23.08], [3.95, 15.49, 23.08], [4.2, 15.58, 20.29], [1.52, 15.44, 20.43], [1.09, 12.87, 30.97], [3.78, 12.87, 31.31], [3.77, 12.87, 28.48], [1.09, 12.87, 28.41], [1.09, 12.87, 25.77], [3.78, 12.87, 25.77], [3.89, 12.88, 23.1], [1.21, 12.86, 23.03], [1.48, 12.84, 19.71], [4.1, 12.96, 20.5], [3.71, 20.7, 30.97], [1.02, 20.7, 31.31], [1.02, 20.7, 28.48], [3.71, 20.7, 28.41], [3.71, 20.7, 25.77], [1.02, 20.7, 25.77], [1.02, 20.68, 23.15], [3.71, 20.7, 23.1], [3.73, 20.77, 20.4], [1.09, 20.62, 20.58], [1.04, 18.09, 30.97], [3.73, 18.09, 31.31], [3.73, 18.09, 28.48], [1.04, 18.09, 28.41], [1.04, 18.09, 25.77], [3.73, 18.09, 25.77], [3.9, 18.09, 23.1], [1.21, 18.07, 23.14], [1.58, 18.07, 20.51], [4.21, 18.17, 20.49], [1.18, 2.44, 30.97], [3.87, 2.44, 31.31], [3.86, 2.44, 28.48], [1.18, 2.44, 28.41], [1.18, 2.44, 25.77], [3.87, 2.44, 25.77], [3.71, 2.46, 23.06], [1.02, 2.44, 23.06], [0.72, 2.33, 20.27], [3.43, 2.52, 20.44]], "largest_force_eV_per_A": 0.047}, "run_times": ["structure search with the learned potential PET-MAD and D3 (152 atoms): 119 s on 16 vCPUs (AMD EPYC).", "r²SCAN+rVV10 relaxation of a slab in our DFT code, 2 runs (80 to 152 atoms): 642 to 5,021 s each on 16 vCPUs (Intel Xeon).", "r²SCAN+rVV10 single point of a slab in our DFT code, 2 runs (80 to 152 atoms): 257 to 4,180 s each on 16 vCPUs (Intel Xeon).", "r²SCAN+rVV10 relaxation of a slab in our DFT code (72 atoms): 129 s on 16 vCPUs (Intel Xeon).", "r²SCAN+rVV10 single point of a slab in our DFT code (72 atoms): 138 s on 16 vCPUs (Intel Xeon)."]}